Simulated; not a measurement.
{"formula": "CuFe5O8", "space_group": "F-43m", "property": "lattice thermal conductivity", "of": {"temperature_K": 300}, "method": {"name": "the phonons' Boltzmann equation with three-phonon, four-phonon and isotope scattering but none by spins, and wave-like tunnelling between branches, on forces from r²SCAN+U", "program": "The DFT code, phono3py 4.13 and FourPhonon 1.3, with our own scripts for the force constants", "known_error": "In our test of r²SCAN near 300 K on 44 crystals that are bonded in three dimensions, it lay typically 13% above single crystals' measured values and 50% above polycrystals', and one in ten was off by a factor of 2. None of those was a metal or a magnet, or held hydrogen."}, "notes": ["The crystal is taken as perfectly ordered, and any mixing of its elements on one kind of site, as in a solid solution, would usually lower the conductivity, and greatly if their masses differ widely.", "The conductivity is a mean over directions, for the perfect lattice as it is at 0 K, whether or not that survives to this temperature.", "The force constants were fitted to the forces in 56 randomly displaced supercells, without the long-range forces of Born charges, for which the crystal's gap in r²SCAN+U is too narrow.", "The forces are those of the ferrimagnetic state that was calculated, at 0 K. Heat that the spins carry is left out, and so is their scattering of phonons. That scattering would lower the lattice's part, above all where the spins are disordered. In our test at 300 K, MnF₂, MnO and MnTe, and NiO and Fe₂O₃ with a U, came out at 0.7 to 1.4 times their measured conductivities, but Cr₂O₃ at 3.4 times.", "The strongest bonds set the cubic forces' share, which says little of a loosely held atom.", "The carriers' medians are weighted by the heat that each mode carries, and that of the free path needn't be the product of the other two. These medians follow whichever modes still carry the heat, so more scattering can raise them.", "Branches are counted from the lowest at each wavevector.", "The phonons' mesh has 729 wavevectors, and a listed mode's share of the heat is that of all its equivalent wavevectors together. The modes nearest Γ also stand for the longer waves that the mesh misses, so their shares, and those of the lowest frequencies, depend on the mesh.", "Tunnelling between branches is in the conductivity, and is left out of the shares of the heat and of the medians.", "An element's sites are numbered in the order in which the structure lists them.", "The heat capacity and the diffusivity too are the vibrations' alone.", "Wavevectors q are in the reciprocal axes of the conventional cell.", "The remaining notes are on the crystal's structure and ground state.", "r²SCAN binds monovalent Cu in oxides too weakly against divalent Cu and the metal, by about 0.1 eV for each Cu atom in our test against measurement. So it makes Cu₂O unstable against CuO and Cu, though the real one is stable.", "r²SCAN+U can choose the wrong magnetic order, or give one to a crystal that really has none."], "caution": "The crystal's structure or ground state is in some doubt; see the notes after the results.", "structure": {"cell": {"a": 8.433}, "sites": [["Cu", "4a", 0, 0, 0], ["Fe", "4c", 0.25, 0.25, 0.25], ["Fe", "16e", 0.6276, 0.6276, 0.6276], ["O", "16e", 0.3813, 0.3813, 0.3813], ["O", "16e", 0.8644, 0.8644, 0.8644]], "relaxed_in": "r²SCAN+U (U = 2.5 eV on Fe)", "starting_structure": "a calculated one from the Alexandria database"}, "values": {"conductivity_W_per_m_K": 8.7, "isotopically_pure_conductivity_W_per_m_K": 8.7, "conductivity_in_100_nm_grains_W_per_m_K": 4.6, "frequency_below_which_heat_is_carried_in_100_nm_grains_cm-1": {"50%": 79, "90%": 261}, "percent_of_heat_by_the_lowest_three_branches_in_100_nm_grains": 70, "lattice_thermal_diffusivity_mm2_per_s": 2.9, "isochoric_heat_capacity_MJ_per_m3_K": 3.04, "heat_carriers": {"median_free_path_nm": 95, "median_speed_km_per_s": 3.3, "median_lifetime_ps": 25, "percent_of_heat_capacity_that_carries_half_the_heat": 0.32}, "frequency_below_which_heat_is_carried_cm-1": {"50%": 55, "90%": 191}, "percent_of_heat_by_frequency_cm-1": {"0 to 50": 29, "50 to 100": 53, "100 to 150": 4, "150 to 200": 5, "200 to 250": 4, "250 to 300": 1, "over 300": 4}, "percent_of_heat_by_branch": {"1": 26, "2": 31, "3": 27, "4": 1, "5": 1, "6": 1, "7 to 42": 14}, "modes_that_carry_the_most_heat": [{"branch": 3, "at": "q = (1/9, 1/9, 1/9)", "equivalent_wavevectors": 8, "frequency_cm-1": 55, "speed_km_per_s": 7.1, "lifetime_ps": 46, "percent_of_heat": 15.3}, {"branch": 2, "at": "q = (1/9, 1/9, 1/9)", "equivalent_wavevectors": 8, "frequency_cm-1": 26, "speed_km_per_s": 3.3, "lifetime_ps": 80, "percent_of_heat": 5.8}, {"branch": 1, "at": "q = (1/9, 1/9, 1/9)", "equivalent_wavevectors": 8, "frequency_cm-1": 26, "speed_km_per_s": 3.3, "lifetime_ps": 80, "percent_of_heat": 5.8}, {"branch": 3, "at": "q = (2/9, 0, 0)", "equivalent_wavevectors": 6, "frequency_cm-1": 61, "speed_km_per_s": 6.7, "lifetime_ps": 25, "percent_of_heat": 5.3}, {"branch": 1, "at": "q = (2/9, 0, 0)", "equivalent_wavevectors": 6, "frequency_cm-1": 33, "speed_km_per_s": 3.6, "lifetime_ps": 79, "percent_of_heat": 4.8}, {"branch": 2, "at": "q = (2/9, 0, 0)", "equivalent_wavevectors": 6, "frequency_cm-1": 33, "speed_km_per_s": 3.6, "lifetime_ps": 79, "percent_of_heat": 4.8}, {"branch": 1, "at": "q = (1/3, 1/9, 1/9)", "equivalent_wavevectors": 24, "frequency_cm-1": 51, "speed_km_per_s": 3.4, "lifetime_ps": 28, "percent_of_heat": 4.5}, {"branch": 2, "at": "q = (2/9, 2/9, 0)", "equivalent_wavevectors": 12, "frequency_cm-1": 47, "speed_km_per_s": 3.6, "lifetime_ps": 43, "percent_of_heat": 4.4}], "heat_capacity_weighted_anharmonic_linewidth_percent_of_frequency": 2.2, "cubic_forces_at_classical_thermal_displacements_percent_of_harmonic": 18, "four_phonon_percent_of_heat_carrying_phonons_scattering": 9, "tunnelling_percent_of_conductivity": 5}, "ground_state": {"method": "r²SCAN+U", "program": "dft", "energy_above_hull_meV_per_atom": 56, "magnetic_order": "ferrimagnetic"}, "notes_on_the_results": {"notes": ["The conductivity would be 10% higher without four-phonon scattering, and unchanged in the relaxation-time approximation.", "Our own correction for the longest sound waves, which phono3py's mesh samples poorly, gives 19% of the conductivity.", "The grains' walls are taken to scatter every phonon. The conductivity in grains includes 0.38 W/(m K) of tunnelling, which was calculated again with the walls' scattering added to the modes' widths.", "Tunnelling isn't calculated again for the mean values without four-phonon scattering and with one isotope of each element, but is held at 0.39 W/(m K).", "By the fitted force constants, the lowest optical mode at Γ is 116 cm⁻¹, with 90% of its kinetic energy on Fe (90% on Fe2); and the lowest mode of the waves that double the cell, at L, is 82 cm⁻¹, moving the atoms mostly across the wavevector, with 55% of its kinetic energy on Fe (50% on Fe2), 26% on Cu and 19% on O (12% on O2). A mode can be low because its atoms are heavy, so these shares needn't show which atom is held most loosely.", "A separate calculation of its harmonic spectrum, by frozen waves, found no imaginary mode at its own wavevectors.", "The remaining notes are on the crystal's structure and ground state.", "Learned potentials relaxed some other structures of this formula and put them higher, and DFT didn't calculate them, so one may still be lower.", "The crystal has moments on Cu, which has no U, and in our tests on such compounds so narrow a gap in r²SCAN+U was typically a seventh of HSE06's."]}, "run_times": {"this_property": ["Drawing of randomly displaced supercells: 1 s on 4 vCPUs (AMD EPYC).", "r²SCAN+U single point, 60 runs (spin-polarised): from 35 s (42 atoms, 36 k-points) to 4.2 min (70 atoms, 72 k-points) on 16 vCPUs (AMD EPYC), summing to 84 min.", "phono3py and FourPhonon, phonon Boltzmann transport with three-phonon scattering and randomly sampled four-phonon processes, after a fit of force constants to given forces (14 atoms, 729 three-phonon q-points): 89 s on 16 vCPUs (AMD EPYC).", "Together these used 23 vCPU-hours."]}}